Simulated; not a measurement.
{"formula": "RbKTl2O2", "space_group": "Cm", "property": "electric field gradients and quadrupole couplings", "method": {"name": "r²SCAN", "program": "dft", "known_error": "In our tests on 74 crystals, 83 quadrupole couplings of various elements lay typically 10% from the measured ones, and within 25% four times in five, though small ones can be far off."}, "notes": ["The gradients are for atoms at rest. Vzz is the tensor's principal value of largest size. A coupling is the size of eQVzz/h, for the isotope's tabulated quadrupole moment Q (Stone, IAEA, INDC(NDS)-0833, 2021). A site's number counts its element's sites in the structure's order.", "Spin–orbit coupling is left out, which can move the gradients at and beside Tl. In our tests it moved some heavy elements' by next to nothing, and Bi's in Bi₂Se₃ by over half.", "We haven't compared a gradient at Tl1 and Tl2 with measurement, so the known error doesn't cover it.", "The remaining notes are on the crystal's structure and ground state.", "The gap in r²SCAN is typically 20 to 30% too narrow, by our tests."], "caution": "Some of these results are doubtful; see the notes after them.", "structure": {"cell": {"a": 13.361, "b": 3.657, "c": 6.336, "beta": 106.65}, "sites": [["Rb", "2a", 0, 0, 0], ["K", "2a", 0.2564, 0, 0.6928], ["Tl", "2a", 0.48, 0, 0.491], ["Tl", "2a", 0.7635, 0, 0.1929], ["O", "2a", 0.3709, 0, 0.1298], ["O", "2a", 0.871, 0, 0.556]], "relaxed_in": "r²SCAN", "starting_structure": "a calculated one from the Open Quantum Materials Database"}, "values": {"sites": {"Rb": {"Vzz_1e21_V_per_m2": 2.87, "asymmetry": 1.0, "isotope": "87Rb", "quadrupole_coupling_size_MHz": 9.27, "highest_NQR_line_MHz": 5.35}, "K": {"Vzz_1e21_V_per_m2": -0.94, "asymmetry": 0.07, "Vzz_axis": "at 48° to its shortest bond (to O)", "isotope": "39K", "quadrupole_coupling_size_MHz": 1.36, "highest_NQR_line_MHz": 0.682}, "Tl1": {"Vzz_1e21_V_per_m2": -32.9, "asymmetry": 0.21}, "Tl2": {"Vzz_1e21_V_per_m2": -31.4, "asymmetry": 0.26}, "O1": {"Vzz_1e21_V_per_m2": -2.15, "asymmetry": 0.13, "isotope": "17O", "quadrupole_coupling_size_MHz": 1.33, "highest_NQR_line_MHz": 0.398}, "O2": {"Vzz_1e21_V_per_m2": -1.65, "asymmetry": 0.28, "isotope": "17O", "quadrupole_coupling_size_MHz": 1.02, "highest_NQR_line_MHz": 0.301}}}, "ground_state": {"method": "r²SCAN", "program": "dft", "energy_above_hull_meV_per_atom": 4, "magnetic_order": "none"}, "notes_on_the_results": {"notes": ["Where the asymmetry is near 1, Vzz's sign and axis say little."]}, "run_times": {"this_property": ["r²SCAN single point with electric field gradients (6 atoms, 240 k-points): 26 s on 4 vCPUs (Intel Xeon)."]}}